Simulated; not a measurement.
{"material": "monolayer ZrSe₃ on HfN(100)", "family": "contacts to monolayer semiconductors", "design": {"channel": "ZrSe3", "contact": "HfN", "face": null}, "system": "monolayer ZrSe₃ on HfN(100)", "channel": "ZrSe₃", "contact": "HfN", "contact_structure": "rock salt", "contact_face": "(100)", "method": "One unstrained sheet on a slab of the contact, relaxed in r²SCAN+rVV10 by our DFT code, with 0.1 eV of Gaussian smearing, from a structure that the learned potential PET-MAD had chosen and relaxed. The free sheet's HSE06 band edges, with spin–orbit shifts from r²SCAN in VASP, are placed by the electrostatic potential at the sheet's innermost atoms. The values are the cells' weighted mean.", "check_against_measurements": {"summary": "Against published spectra of 18 monolayers on clean conductors (such as those of Bruix et al.), hole barriers were 0.20 eV off (root mean square, and 0.64 at worst), and the change from one channel to another 0.13 eV off, while three monolayer transistors' electron barriers (Xing et al. and Liu et al.) were 0.16 to 0.63 eV under the calculated ones. The change from one contact to another is much less sure: in those spectra it was 0.23 eV off, no better than predicting no change (0.20), and in devices, mostly of thicker flakes that were calculated as one sheet, it was 0.34 eV off against 0.42, a gain that rests on one laboratory's series, with only 5 of 14 large calculated changes measured at half their size or more. One more measured contact gave no result, as its relaxation didn't settle. A later comparison, with one spectrum each of MoSSe, WSSe, PtTe₂, phosphorene, arsenene and PbI₂ (such as that of Sakano et al.), was worse: their hole barriers were 0.38 eV off (0.73 for phosphorene), and a change of channel 0.41 eV, against 0.73 for predicting none. Beyond those, only the dichalcogenides of Mo and W, PtSe₂, InSe and GaSe were compared. The other properties, the metallic compounds and most of the other contacts weren't.", "properties": {"electron barrier": {"bar": "missed, with an error of 0.23 eV in a change of contact in spectra, against 0.20 for predicting no change, though it met the bar in devices and, over all the spectra, for a change of channel", "least_change_taken_as_resolved": "0.45 eV"}, "hole barrier": {"bar": "missed, with an error of 0.23 eV in a change of contact in spectra, against 0.20 for predicting no change, though it met the bar in devices and, over all the spectra, for a change of channel", "least_change_taken_as_resolved": "0.45 eV"}}, "failed": {"a barrier's change between two contacts, against spectra": "an error in a change of 0.23 eV, against a bar of 0.40 and 0.20 for predicting no change, though it beat that against devices"}}, "limits": "This is an ideal, clean and static contact to an undoped sheet, unlike a metal that is evaporated straight onto one. The free sheet's edges are moved rigidly, which leaves out the contact's screening of the gap and the mixing of their states. Barriers read from transistors can be far lower. Only pure Fe, Co and Ni have spin, and no charge density wave is looked for, though a contact's free top layer can relax into one. The sheet can shift one thin slab's work function by up to about 0.3 eV.", "caution": "Some of these results are doubtful; see the notes after them.", "definitions": "The electron barrier is the sheet's conduction edge less the Fermi level, and the hole barrier the Fermi level less its valence edge. The spacing is between the two facing planes of atoms. The work of separation parts the two without letting either relax.", "free_sheet": {"structure": "ZrSe₃ type", "lattice_A": [3.761, 5.448], "ionisation_energy_eV": 5.752, "electron_affinity_eV": 4.528}, "values": {"electron_barrier_eV": 0.261, "hole_barrier_eV": 0.963, "work_function_of_slab_underside_eV": 2.33, "vacuum_level_change_on_adding_sheet_eV": 2.869, "rigid_work_of_separation_J_per_m2": 2.531, "spacing_between_outer_planes_A": 2.74}, "cells": [{"contact_thickness": "4 planes", "contact_strains": [0.0387, -0.0321], "area_A2": 61.47, "weight": 0.5, "values": {"electron_barrier_eV": 0.264, "hole_barrier_eV": 0.96, "work_function_of_slab_underside_eV": 2.323, "vacuum_level_change_on_adding_sheet_eV": 2.934, "rigid_work_of_separation_J_per_m2": 2.619, "spacing_between_outer_planes_A": 2.726}, "largest_force_eV_per_A": 0.017, "structure_from_learned_potential": {"cell_A": [[3.761, 5.448, 0.0], [-7.522, 5.448, 0.0], [0.0, 0.0, 29.83]], "symbols": ["Zr", "Zr", "Se", "Se", "Se", "Se", "Se", "Se", "Zr", "Zr", "Se", "Se", "Se", "Se", "Se", "Se", "Zr", "Zr", "Se", "Se", "Se", "Se", "Se", "Se", "Hf", "Hf", "Hf", "Hf", "Hf", "Hf", "N", "N", "N", "N", "N", "N", "Hf", "Hf", "Hf", "Hf", "Hf", "Hf", "N", "N", "N", "N", "N", "N", "Hf", "Hf", "Hf", "Hf", "Hf", "Hf", "N", "N", "N", "N", "N", "N", "Hf", "Hf", "Hf", "Hf", "Hf", "Hf", "N", "N", "N", "N", "N", "N"], "positions_A": [[-2.508, 9.971, 21.19], [-0.628, 12.708, 18.129], [-2.677, 11.309, 16.624], [-0.63, 11.142, 22.827], [-2.449, 14.067, 16.559], [-0.624, 14.23, 22.807], [-2.479, 12.695, 20.137], [-0.64, 15.414, 19.217], [1.251, 4.518, 21.202], [3.133, 7.247, 18.222], [1.209, 5.939, 16.604], [3.137, 5.696, 22.818], [1.295, 8.575, 16.609], [3.137, 8.78, 22.809], [1.255, 7.251, 20.178], [3.134, 9.978, 19.202], [1.257, 9.975, 21.202], [3.136, 12.715, 18.227], [1.194, 11.352, 16.557], [3.132, 11.145, 22.83], [1.423, 14.1, 16.632], [3.132, 14.227, 22.796], [1.225, 12.705, 20.139], [3.147, 15.443, 19.217], [-3.122, 6.348, 13.889], [-0.625, 4.54, 13.826], [1.872, 2.731, 13.89], [-5.041, 3.608, 13.881], [-2.506, 1.815, 14.076], [0.03, 0.022, 13.882], [-5.288, 5.904, 13.773], [-2.836, 4.099, 13.743], [-0.338, 2.261, 13.798], [-3.485, 8.626, 13.775], [-0.914, 6.821, 13.799], [1.585, 4.983, 13.742], [-3.448, 8.626, 11.563], [-0.94, 6.81, 11.563], [1.567, 4.994, 11.563], [-5.328, 5.902, 11.563], [-2.821, 4.086, 11.563], [-0.313, 2.27, 11.563], [1.88, 2.724, 11.691], [-3.134, 6.356, 11.691], [-0.627, 4.54, 11.691], [0.0, 0.0, 11.691], [-5.015, 3.632, 11.691], [-2.507, 1.816, 11.691], [0.0, 0.0, 9.36], [-5.015, 3.632, 9.36], [-2.507, 1.816, 9.36], [1.88, 2.724, 9.36], [-3.134, 6.356, 9.36], [-0.627, 4.54, 9.36], [1.567, 4.994, 9.286], [-3.448, 8.626, 9.286], [-0.94, 6.81, 9.286], [-0.313, 2.27, 9.286], [-5.328, 5.902, 9.286], [-2.821, 4.086, 9.286], [-0.313, 2.27, 7.176], [-5.328, 5.902, 7.176], [-2.821, 4.086, 7.176], [1.567, 4.994, 7.176], [-3.448, 8.626, 7.176], [-0.94, 6.81, 7.176], [-2.507, 1.816, 7.0], [0.0, 0.0, 7.0], [-5.015, 3.632, 7.0], [-0.627, 4.54, 7.0], [1.88, 2.724, 7.0], [-3.134, 6.356, 7.0]]}, "structure_after_dft": {"cell_A": [[3.761, 5.448, 0.0], [-7.522, 5.448, 0.0], [0.0, 0.0, 29.83]], "symbols": ["Zr", "Zr", "Se", "Se", "Se", "Se", "Se", "Se", "Zr", "Zr", "Se", "Se", "Se", "Se", "Se", "Se", "Zr", "Zr", "Se", "Se", "Se", "Se", "Se", "Se", "Hf", "Hf", "Hf", "Hf", "Hf", "Hf", "N", "N", "N", "N", "N", "N", "Hf", "Hf", "Hf", "Hf", "Hf", "Hf", "N", "N", "N", "N", "N", "N", "Hf", "Hf", "Hf", "Hf", "Hf", "Hf", "N", "N", "N", "N", "N", "N", "Hf", "Hf", "Hf", "Hf", "Hf", "Hf", "N", "N", "N", "N", "N", "N"], "positions_A": [[-2.509, 9.999, 21.129], [-0.629, 12.726, 18.084], [-2.644, 11.35, 16.574], [-0.633, 11.229, 22.704], [-2.501, 14.107, 16.52], [-0.624, 14.219, 22.704], [-2.483, 12.726, 20.073], [-0.639, 15.438, 19.132], [1.252, 4.547, 21.147], [3.13, 7.274, 18.169], [1.22, 5.943, 16.559], [3.139, 5.781, 22.698], [1.287, 8.602, 16.558], [3.134, 8.77, 22.711], [1.252, 7.275, 20.111], [3.132, 9.999, 19.134], [1.252, 10.003, 21.147], [3.136, 12.724, 18.169], [1.242, 11.347, 16.521], [3.131, 11.229, 22.711], [1.388, 14.1, 16.575], [3.126, 14.218, 22.699], [1.227, 12.721, 20.072], [3.144, 15.458, 19.132], [-3.135, 6.347, 13.886], [-0.627, 4.54, 13.826], [1.881, 2.733, 13.888], [-5.026, 3.608, 13.869], [-2.508, 1.817, 14.079], [0.011, 0.024, 13.869], [-5.293, 5.896, 13.745], [-2.836, 4.106, 13.723], [-0.341, 2.252, 13.774], [-3.483, 8.631, 13.745], [-0.912, 6.829, 13.774], [1.582, 4.976, 13.723], [-3.448, 8.626, 11.538], [-0.94, 6.81, 11.538], [1.567, 4.994, 11.538], [-5.328, 5.902, 11.538], [-2.821, 4.086, 11.538], [-0.313, 2.27, 11.538], [1.88, 2.724, 11.699], [-3.134, 6.356, 11.699], [-0.627, 4.54, 11.699], [0.0, 0.0, 11.699], [-5.015, 3.632, 11.699], [-2.507, 1.816, 11.699], [0.0, 0.0, 9.384], [-5.015, 3.632, 9.384], [-2.507, 1.816, 9.384], [1.88, 2.724, 9.384], [-3.134, 6.356, 9.384], [-0.627, 4.54, 9.384], [1.567, 4.994, 9.296], [-3.448, 8.626, 9.296], [-0.94, 6.81, 9.296], [-0.313, 2.27, 9.296], [-5.328, 5.902, 9.296], [-2.821, 4.086, 9.296], [-0.313, 2.27, 7.208], [-5.328, 5.902, 7.208], [-2.821, 4.086, 7.208], [1.567, 4.994, 7.208], [-3.448, 8.626, 7.208], [-0.94, 6.81, 7.208], [-2.507, 1.816, 7.032], [0.0, 0.0, 7.032], [-5.015, 3.632, 7.032], [-0.627, 4.54, 7.032], [1.88, 2.724, 7.032], [-3.134, 6.356, 7.032]]}}, {"contact_thickness": "5 planes", "contact_strains": [0.0387, -0.0321], "area_A2": 61.47, "weight": 0.5, "values": {"electron_barrier_eV": 0.258, "hole_barrier_eV": 0.966, "work_function_of_slab_underside_eV": 2.336, "vacuum_level_change_on_adding_sheet_eV": 2.804, "rigid_work_of_separation_J_per_m2": 2.444, "spacing_between_outer_planes_A": 2.754}, "largest_force_eV_per_A": 0.015, "structure_from_learned_potential": {"cell_A": [[3.761, 5.448, 0.0], [-7.522, 5.448, 0.0], [0.0, 0.0, 32.094]], "symbols": ["Zr", "Zr", "Se", "Se", "Se", "Se", "Se", "Se", "Zr", "Zr", "Se", "Se", "Se", "Se", "Se", "Se", "Zr", "Zr", "Se", "Se", "Se", "Se", "Se", "Se", "Hf", "Hf", "Hf", "Hf", "Hf", "Hf", "N", "N", "N", "N", "N", "N", "Hf", "Hf", "Hf", "Hf", "Hf", "Hf", "N", "N", "N", "N", "N", "N", "Hf", "Hf", "Hf", "Hf", "Hf", "Hf", "N", "N", "N", "N", "N", "N", "Hf", "Hf", "Hf", "Hf", "Hf", "Hf", "N", "N", "N", "N", "N", "N", "Hf", "Hf", "Hf", "Hf", "Hf", "Hf", "N", "N", "N", "N", "N", "N"], "positions_A": [[-5.006, 6.378, 23.47], [-3.123, 9.108, 20.494], [-5.068, 7.746, 18.822], [-3.13, 7.551, 25.094], [-4.829, 10.494, 18.894], [-3.131, 10.634, 25.067], [-5.034, 9.106, 22.404], [-3.114, 11.841, 21.484], [-1.246, 0.926, 23.457], [0.635, 3.654, 20.395], [-1.416, 2.257, 18.89], [0.63, 2.1, 25.092], [-1.188, 5.012, 18.823], [0.636, 5.187, 25.073], [-1.215, 3.647, 22.405], [0.623, 6.364, 21.482], [-1.249, 6.371, 23.469], [0.637, 9.088, 20.493], [-1.287, 7.769, 18.878], [0.635, 7.55, 25.082], [-1.197, 10.414, 18.881], [0.636, 10.634, 25.077], [-1.244, 9.1, 22.445], [0.634, 11.825, 21.47], [-3.133, 6.356, 16.088], [-0.637, 4.547, 16.163], [1.894, 2.718, 16.159], [-5.013, 3.633, 16.378], [-2.476, 1.84, 16.153], [-0.029, -0.023, 16.152], [-5.346, 5.912, 16.016], [-2.849, 4.077, 16.07], [-0.273, 2.273, 16.044], [-3.416, 8.639, 16.069], [-0.923, 6.803, 16.014], [1.528, 4.994, 16.048], [-3.448, 8.626, 13.845], [-0.94, 6.81, 13.845], [1.567, 4.994, 13.845], [-5.328, 5.902, 13.845], [-2.821, 4.086, 13.845], [-0.313, 2.27, 13.845], [1.88, 2.724, 13.93], [-3.134, 6.356, 13.93], [-0.627, 4.54, 13.93], [0.0, 0.0, 13.93], [-5.015, 3.632, 13.93], [-2.507, 1.816, 13.93], [0.0, 0.0, 11.596], [-5.015, 3.632, 11.596], [-2.507, 1.816, 11.596], [1.88, 2.724, 11.596], [-3.134, 6.356, 11.596], [-0.627, 4.54, 11.596], [1.567, 4.994, 11.596], [-3.448, 8.626, 11.596], [-0.94, 6.81, 11.596], [-0.313, 2.27, 11.596], [-5.328, 5.902, 11.596], [-2.821, 4.086, 11.596], [-0.313, 2.27, 9.356], [-5.328, 5.902, 9.356], [-2.821, 4.086, 9.356], [1.567, 4.994, 9.356], [-3.448, 8.626, 9.356], [-0.94, 6.81, 9.356], [-2.507, 1.816, 9.323], [0.0, 0.0, 9.323], [-5.015, 3.632, 9.323], [-0.627, 4.54, 9.323], [1.88, 2.724, 9.323], [-3.134, 6.356, 9.323], [-0.627, 4.54, 7.189], [1.88, 2.724, 7.189], [-3.134, 6.356, 7.189], [-2.507, 1.816, 7.189], [0.0, 0.0, 7.189], [-5.015, 3.632, 7.189], [-2.821, 4.086, 7.0], [-0.313, 2.27, 7.0], [-5.328, 5.902, 7.0], [-0.94, 6.81, 7.0], [1.567, 4.994, 7.0], [-3.448, 8.626, 7.0]]}, "structure_after_dft": {"cell_A": [[3.761, 5.448, 0.0], [-7.522, 5.448, 0.0], [0.0, 0.0, 32.094]], "symbols": ["Zr", "Zr", "Se", "Se", "Se", "Se", "Se", "Se", "Zr", "Zr", "Se", "Se", "Se", "Se", "Se", "Se", "Zr", "Zr", "Se", "Se", "Se", "Se", "Se", "Se", "Hf", "Hf", "Hf", "Hf", "Hf", "Hf", "N", "N", "N", "N", "N", "N", "Hf", "Hf", "Hf", "Hf", "Hf", "Hf", "N", "N", "N", "N", "N", "N", "Hf", "Hf", "Hf", "Hf", "Hf", "Hf", "N", "N", "N", "N", "N", "N", "Hf", "Hf", "Hf", "Hf", "Hf", "Hf", "N", "N", "N", "N", "N", "N", "Hf", "Hf", "Hf", "Hf", "Hf", "Hf", "N", "N", "N", "N", "N", "N"], "positions_A": [[-5.012, 6.374, 23.461], [-3.128, 9.097, 20.478], [-5.033, 7.744, 18.838], [-3.133, 7.584, 25.041], [-4.887, 10.484, 18.917], [-3.136, 10.604, 25.031], [-5.034, 9.093, 22.399], [-3.118, 11.829, 21.461], [-1.251, 0.921, 23.445], [0.63, 3.644, 20.396], [-1.376, 2.253, 18.918], [0.625, 2.135, 25.037], [-1.231, 4.991, 18.838], [0.635, 5.156, 25.038], [-1.228, 3.646, 22.4], [0.617, 6.357, 21.461], [-1.251, 6.365, 23.461], [0.627, 9.087, 20.48], [-1.276, 7.751, 18.908], [0.634, 7.584, 25.03], [-1.224, 10.428, 18.907], [0.631, 10.604, 25.041], [-1.252, 9.093, 22.436], [0.63, 11.817, 21.456], [-3.134, 6.356, 16.08], [-0.625, 4.553, 16.164], [1.879, 2.712, 16.164], [-5.015, 3.634, 16.452], [-2.482, 1.848, 16.135], [-0.026, -0.03, 16.136], [-5.342, 5.901, 16.05], [-2.859, 4.072, 16.101], [-0.282, 2.276, 16.082], [-3.409, 8.642, 16.101], [-0.927, 6.814, 16.051], [1.535, 4.988, 16.082], [-3.448, 8.626, 13.876], [-0.94, 6.81, 13.876], [1.567, 4.994, 13.876], [-5.328, 5.902, 13.876], [-2.821, 4.086, 13.876], [-0.313, 2.27, 13.876], [1.88, 2.724, 13.923], [-3.134, 6.356, 13.923], [-0.627, 4.54, 13.923], [0.0, 0.0, 13.923], [-5.015, 3.632, 13.923], [-2.507, 1.816, 13.923], [0.0, 0.0, 11.615], [-5.015, 3.632, 11.615], [-2.507, 1.816, 11.615], [1.88, 2.724, 11.615], [-3.134, 6.356, 11.615], [-0.627, 4.54, 11.615], [1.567, 4.994, 11.638], [-3.448, 8.626, 11.638], [-0.94, 6.81, 11.638], [-0.313, 2.27, 11.638], [-5.328, 5.902, 11.638], [-2.821, 4.086, 11.638], [-0.313, 2.27, 9.396], [-5.328, 5.902, 9.396], [-2.821, 4.086, 9.396], [1.567, 4.994, 9.396], [-3.448, 8.626, 9.396], [-0.94, 6.81, 9.396], [-2.507, 1.816, 9.368], [0.0, 0.0, 9.368], [-5.015, 3.632, 9.368], [-0.627, 4.54, 9.368], [1.88, 2.724, 9.368], [-3.134, 6.356, 9.368], [-0.627, 4.54, 7.237], [1.88, 2.724, 7.237], [-3.134, 6.356, 7.237], [-2.507, 1.816, 7.237], [0.0, 0.0, 7.237], [-5.015, 3.632, 7.237], [-2.821, 4.086, 7.059], [-0.313, 2.27, 7.059], [-5.328, 5.902, 7.059], [-0.94, 6.81, 7.059], [1.567, 4.994, 7.059], [-3.448, 8.626, 7.059]]}}], "notes_on_the_results": {"notes": ["in the slab's own method the sheet's conduction edge lies at +0.00 eV from the Fermi level, so with 0.1 eV of smearing electrons enter that band and hold the Fermi level there; the electron barrier uses HSE06's edge with its spin–orbit shift, which lies at +0.26 eV from that one", "a bond in the sheet has changed by over 10%, so the barriers only say where the free sheet's edges would lie"]}, "run_times": ["starting structure from the learned potential PET-MAD, 2 runs (72 to 84 atoms): 35 to 38 s each on 16 vCPUs (Intel Xeon).", "r²SCAN+rVV10 relaxation in our DFT code, 2 runs (72 to 84 atoms): 400 to 962 s each on 16 vCPUs (AMD EPYC).", "r²SCAN+rVV10 single point in our DFT code, 2 runs (72 to 84 atoms): 115 to 167 s each on 60 vCPUs (AMD EPYC).", "r²SCAN+rVV10 single points on the whole and its two parts in our DFT code, 2 runs (72 to 84 atoms): 241 to 438 s each on 16 vCPUs (AMD EPYC, Intel Xeon)."]}